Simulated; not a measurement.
{"formula": "Ca8PtAg2", "space_group": "Cm", "property": "orbital make-up of the electronic states", "method": {"name": "r²SCAN, with Löwdin's projections of the states", "program": "our DFT code", "known_error": "In our tests on 61 crystals, our DFT code and VASP agreed within 0.05 eV on a centre and 1 point on a share nine times in ten, but another choice of orbitals often changes a share by 10 to 60% of itself, and typically moves a centre by 0.1 eV, or by 0.3 for an early metal's d and 0.7 for a metal's p."}, "notes": ["Our DFT code projects the states on free atoms' orbitals, made orthogonal by Löwdin's method, and our own script averages over energy, so counts and shares are approximate.", "A shell's centre is the mean energy of the middle 80% of its filled states, over all its element's atoms, and its marks are the means around their 10% and 90% points. Its count includes its share of the bonds, so a formally empty shell has one too.", "Energies are from the Fermi level, and states are counted down to −12 eV. A shell may have gaps between its marks, so its centre is a mean and needn't be a level. Weight in a distant band can pull a mark far out, and the centre too.", "Densities of states are of both spins, and are converged to about 5%, except beside narrow peaks and in dips. Those at the Fermi level are averaged over about 0.1 eV, so beside a steep edge they take in its tail.", "The empty d shell of Ca is projected on for the shares, and not for the counts.", "The d shell of Ca is wide enough to take in part of the neighbours' states, so its weight at the Fermi level can be too high.", "These states are calculated without spin–orbit coupling, which would split Pt 5d."], "caution": "Some of these results are doubtful; see the notes after them.", "values": {"filled_shells": {"Pt 5d": {"electrons_per_atom": 9.5, "centre_eV": -3.22, "lower_mark_eV": -3.4, "upper_mark_eV": -3.0}, "Ag 4d": {"electrons_per_atom": 9.9, "centre_eV": -5.08, "lower_mark_eV": -5.2, "upper_mark_eV": -4.9}}, "states_at_the_fermi_level_per_eV_per_atom": 0.69, "mean_states_per_eV_per_atom_in_ranges_from_the_fermi_level": {"−1.5 to 0 eV": 0.51, "−0.3 to 0 eV": 0.6, "0 to 0.3 eV": 0.74, "0 to 1.5 eV": 1.07}, "shares_at_the_fermi_level_percent": {"Ca 3d": 58, "Pt 5d": 1, "Ag 4d": 1, "the rest": 40}, "states_at_the_fermi_level_per_eV_per_atom_of_its_element": {"Ca 3d": 0.55, "Pt 5d": 0.081, "Ag 4d": 0.027}}, "structure": {"cell": {"a": 8.725, "b": 13.84, "c": 6.622, "beta": 115.14}, "sites": [["Ca", "2a", 0, 0, 0], ["Ca", "2a", 0.3211, 0, 0.6281], ["Ca", "4b", 0.1439, 0.3105, 0.7903], ["Ca", "4b", 0.3795, 0.3749, 0.4052], ["Ca", "4b", 0.4402, 0.1302, 0.1656], ["Pt", "2a", 0.6557, 0, 0.0289], ["Ag", "4b", 0.1906, 0.19, 0.3581]], "relaxed_in": "r²SCAN", "starting_structure": "a calculated one from the Alexandria database"}, "ground_state": {"method": "r²SCAN", "program": "our DFT code", "energy_above_hull_meV_per_atom": 71, "magnetic_order": "none"}, "notes_on_the_results": {"notes": ["Within 1.5 eV of the Fermi level the density of states, per eV and atom and averaged over about 0.1 eV, is highest (1.36) at +1.35 eV. Within 1.5 eV of the Fermi level it is lowest (0.31) at −1.20 eV.", "The rest of the states lies in shells that aren't named, such as most elements' outer s, or in no orbital, as between the atoms. At the Fermi level it is so large that the named shells are a poor description. Most metals' empty p shells aren't projected on, so their neighbours' counts and shares take in part of that weight."]}, "run_times": {"this_property": ["Our DFT code, r²SCAN single point with density of states, 2 runs (11 atoms, 150 k-points, 1,100-point k-mesh for the density of states): 1.9 to 3.7 min each on 16 vCPUs (Intel Xeon).", "Of these, the runs added for the analysis of the shells (methods run: r²SCAN) used 31 vCPU-minutes.", "Of these, the runs added for the analysis of the Fermi level (methods run: r²SCAN) used 59 vCPU-minutes.", "A calculation may also rest on runs that weren't added for it."]}}